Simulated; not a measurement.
{"formula": "ThCl4", "space_group": "I4_1/amd", "property": "point defect", "of": {"defect": "interstitial Cl"}, "method": {"name": "HSE06 supercell at one k-point, with the atoms held where r²SCAN+rVV10 left them after a search in PBEsol, and corrected for its size", "program": "VASP 6.6.1, with our DFT code for the band gap and the permittivities, and pydefect 0.10.1 for the correction"}, "notes": ["Charges from +1 to −1 were calculated, in a supercell of 50 atoms whose images lie 11.3 Å apart. There, at one mean-value k-point, away from Γ, VASP relaxed eleven defect structures with PBEsol, and then, with r²SCAN+rVV10, the best at each charge that the defect held. A relaxation stops, often at its first step in the second functional, once it is predicted to gain under 4 meV more in the first or 8 meV in the second, and that gain is counted. One that runs out of steps may have up to 50 meV left. The size correction (after Kumagai and Oba) uses a static permittivity of 6.5 to 11.2 by axis.", "Only the nearest neighbours are listed, so longer bonds may be left out.", "The remaining notes are on the crystal's structure and ground state.", "A real form can lie above another if it is made at high pressure or temperature. DFT can also misrank two forms, as r²SCAN puts rutile above anatase, and hcp Co above bcc.", "The gap of a halide in r²SCAN+rVV10 is typically 25 to 35% too narrow, by our tests.", "With spin–orbit coupling a gap in r²SCAN+rVV10 is usually too narrow, so it needn't be nearer the real one than the gap without."], "caution": "Some of these results are doubtful; see the notes after them.", "values": {"host_band_gap_eV": 5.32, "stable_charges": [1, -1], "transition_levels": [{"charges": "+1/-1", "above_valence_band_eV": 1.13, "below_conduction_band_eV": 4.19}]}, "structure": {"origin_choice": 2, "cell": {"a": 8.508, "c": 7.46}, "sites": [["Th", "4a", 0, 0.75, 0.125], ["Cl", "16h", 0, 0.0629, 0.2024]], "relaxed_in": "r²SCAN+rVV10", "starting_structure": "a measured one from the Crystallography Open Database"}, "ground_state": {"method": "r²SCAN+rVV10", "program": "our DFT code", "energy_above_hull_meV_per_atom": 14, "magnetic_order": "none"}, "notes_on_the_results": {"notes": ["VASP then ran HSE06 on three of the defect's structures and on the perfect cell, with the atoms held. Those are the states that were stable in r²SCAN or might become so, and the hybrid hasn't tested any other charge. The valence-band top is the perfect cell's highest level, moved by r²SCAN's step from its k-point to the true top, and the gap of 5.3 eV is HSE06's by our DFT code. These values leave out spin–orbit coupling, which narrows the ground state's gap by 0.13 eV.", "As the Fermi level rises through the gap, the defect's charge goes from +1 to −1. (+1/−1) lies 1.13 eV above the valence-band top and 4.19 eV below the conduction-band bottom. It takes more than one electron at once (negative U), and there the charge 0 lies 0.21 eV higher.", "Counting from the valence-band top, the study from r²SCAN+rVV10's energies, in the same gap, has (+1/−1) at 1.09 eV.", "At a charge of −1, it has 2 Th at 2.80 to 2.85 Å and 5 Cl at 3.13 to 3.39 Å, and 4 Cl atoms have moved 0.8 to 0.9 Å away from it. At a charge of +1, it has 1 Cl at 2.12 Å, and one Cl atom has moved 1.2 Å away from it.", "At a charge of +1, HSE06 leaves a force of 0.7 eV/Å, net of any in the perfect cell, on an atom, so that state might gain up to some tenths of an eV by relaxing.", "Much of the conduction-band bottom lies on Th, whose 5f levels r²SCAN+rVV10 misplaces, so the defect's levels are less sure than usual.", "HSE06 often makes so wide a gap too narrow, by a few tenths of an eV or, in the widest, by over 2 eV, so levels may lie further from one edge or both than is given, and one just inside the true gap may be missed.", "The remaining notes are on the crystal's structure and ground state.", "The crystal lies 14 meV per atom above another structure of this formula, one from the Materials Project in space group I4_1/a."], "on_the_method": {"known_error": "This sort of defect wasn't checked systematically, but donors' levels deeper than 0.1 eV were 0.3 eV from measured ones on average, and anion vacancies' 0.5 eV."}}, "run_times": {"this_property": ["Our DFT code, r²SCAN single point, 2 runs (10 atoms): 5 s (32 k-points) and 11 s (144 k-points) on 4 vCPUs (AMD EPYC).", "Our DFT code, r²SCAN single point with band energies, 3 runs (10 atoms, 32 k-points): from 6 s (bands at 17 k-points) to 11 s (bands at 18 k-points) on 4 vCPUs (AMD EPYC), summing to 25 s.", "Our DFT code, HSE06 single point with band energies, 2 runs (10 atoms, 3×3×3 k-mesh): 25 s (bands at 1 k-point) and 33 s (bands at 2 k-points) on 16 vCPUs (AMD EPYC).", "Our DFT code, r²SCAN single point with band energies (10 atoms, 4×4×4 k-mesh, bands at 4 k-points): 8 s on 4 vCPUs (AMD EPYC).", "Our DFT code, r²SCAN DFPT Γ-point phonons, permittivity and Born charges with their ground state (10 atoms, 32 k-points, further k-points of its own for the field's response): 18 s on 16 vCPUs (AMD EPYC).", "pydefect, finite-size charge corrections, 13 runs: 2 to 3 s each on 4 vCPUs, summing to 29 s.", "Its runs, timed or not, include those on the perfect crystal, and the semilocal search for the defect's structures."]}}